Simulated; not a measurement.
{"formula": "La6MgCo3", "space_group": "Cmc2_1", "property": "Bader charges", "method": {"name": "r²SCAN, with Bader's analysis of the density", "program": "our DFT code", "known_error": "In our tests on over 100 crystals, our DFT code's and VASP's mean charges of an element differed by 0.01 e in the median, and by about 0.3 e at most, in perchlorates, where our DFT code's match a calculation with all the electrons."}, "notes": ["Sites are numbered by element in the order of the structure's list, and are given only where an element's atoms differ by 0.05 e or more.", "A Bader charge is not an oxidation state: in a salt it's usually smaller, and in an alloy it also counts how the atoms share the space.", "Our own script averages the atoms' charges, and gives any maximum of the density on a bond between two like atoms of a non-metal or metalloid to those atoms.", "Electrons between the atoms, as in an electride, count as an atom's unless the density has a maximum there.", "The remaining notes are on the crystal's structure and ground state.", "r²SCAN puts the magnetic metals Cr, Fe and Co too low in energy beside many of their compounds, so one that has been made can seem unstable, most of all where that element is among its competing phases."], "caution": "The crystal's structure or ground state is in some doubt; see the notes after the results.", "structure": {"cell": {"a": 11.265, "b": 13.646, "c": 7.14}, "sites": [["La", "4a", 0, 0.0275, 0], ["La", "4a", 0, 0.2368, 0.2858], ["La", "8b", 0.1563, 0.468, 0.4795], ["La", "8b", 0.2317, 0.1878, 0.5869], ["Mg", "4a", 0, 0.3227, 0.82], ["Co", "4a", 0, 0.3997, 0.1775], ["Co", "8b", 0.1928, 0.1105, 0.2917]], "relaxed_in": "r²SCAN", "starting_structure": "a calculated one from the Alexandria database"}, "values": {"mean_charges_e": {"La": 0.81, "Mg": 0.29, "Co": -1.72}, "charges_of_unlike_sites_e": {"La1": 0.97, "La2": 0.61, "La3": 0.88, "La4": 0.76, "Co1": -1.84, "Co2": -1.65}, "mean_basin_volumes_Å3": {"La": 28.2, "Mg": 23.6, "Co": 27.2}}, "ground_state": {"method": "r²SCAN", "program": "our DFT code", "energy_above_hull_meV_per_atom": 120, "magnetic_order": "none"}, "notes_on_the_results": {"notes": ["The remaining notes are on the crystal's structure and ground state.", "The crystal's relaxation moved far from the starting structure."]}, "run_times": {"this_property": ["Our DFT code, r²SCAN single point with Bader charges (20 atoms, 180 k-points): 94 s on 16 vCPUs (Intel Xeon)."]}}